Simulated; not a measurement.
{"material": "amorphous Zr₇₀Ti₃₀ oxide", "family": "amorphous high-κ oxides", "design": {"base": "Zr", "second": "Ti", "second_percent": 30, "third": null, "third_percent": 0, "fourth": null, "fourth_percent": 0, "nitrogen": 0}, "nominal_atomic_percent": {"O": 66.67, "Ti": 10.0, "Zr": 23.33}, "method": "One cell of this glass, which learned potentials quenched from the melt and DFT then relaxed. One cell's values scatter about the glass's. Springs kept the hot anions from pairing. So fast a quench leaves more disorder than a real glass has, and the composition may really crystallise or unmix. VASP then calculated the cells in r²SCAN+rVV10 at one k-point, without spin. A cell counts as relaxed if no force is over 0.15 eV/Å. A learned potential proposes how the ions follow a strain or a field, and directions in which it slides are pinned. That can leave one cell's modulus a fifth too high. The moduli are Voigt's averages, an upper bound. Neighbours are counted within 1.32 times the cation's usual distance to its three nearest anions, and their means are over the cations. The mean bond length averages each kind of bond's median. The formation energy is from the elements' crystals and molecules, whose runs had their own cutoff and k-meshes, with no correction. The electrons' responses are plain r²SCAN's. The spectrum is of independent electrons on a finer mesh, with the empty bands raised by HSE06's shift. Tauc's line is fitted where α is 30,000 to 200,000 per cm, and no gap is given where it ends well below the cells' lowest transitions. The index is at 633 nm, from ε∞ in a finite field, with that spectrum's dispersion.", "check_against_measurements": {"summary": "Against measurements on dense films and bulk glasses of oxides and oxynitrides, this method's mean error, and its root-mean-square error in a change, were: density 1% low and 5% (45 cases); Young's modulus 18% low and 21% (29 cases); index 1% high and 3% (34 cases); dielectric constant κ 3% low and 37% (76 cases); Tauc gap 13% low and 23% (31 cases, and 1 with no value). Over amorphous materials of all sorts, they were 1% high and 2% for 50 bond lengths, and 1% high and 13% for 53 coordination numbers. No formation energy or thermal conductivity was compared.", "properties": {"density": {"bar": "met", "least_change_taken_as_resolved": "12%"}, "Young's modulus": {"bar": "missed, with an error in a change of 21% (23% among films), against a bar of 11% and 64% for predicting no change", "least_change_taken_as_resolved": "26%"}, "refractive index": {"bar": "missed, with an error in a change of 4.1% among films, against a bar of 3.5% and 19% for predicting no change", "least_change_taken_as_resolved": "7%"}, "dielectric constant κ": {"bar": "missed, with an error in a change of 37% (45% among films), against a bar of 15% and 90% for predicting no change", "least_change_taken_as_resolved": "57%"}, "Tauc gap": {"bar": "missed, with an error in a change of 23%, against a bar of 9% and 39% for predicting no change", "least_change_taken_as_resolved": "26%"}, "mean bond length": {"bar": "missed, with an error in a change of 2.7% among films, against a bar of 2% and 22% for predicting no change", "least_change_taken_as_resolved": "4%"}, "mean coordination number": {"bar": "missed, with an error in a change of 13% (15% among films), against a bar of 10% and 69% for predicting no change", "least_change_taken_as_resolved": "17%"}}}, "known_limit": "In the comparison with measurements, five of nine films with much La or Zr had a calculated κ of 1.6 to 1.8 times the measured one, though two of LaLuO₃ had a third too little. So a rise in κ that comes from adding either may not be real.", "atoms_in_the_cell": {"O": 68, "Ti": 10, "Zr": 24}, "density_g_per_cm3": 5.089, "youngs_modulus_gpa": 138.623, "mean_coordination": 6.324, "mean_bond_length_angstrom": 2.077, "formation_energy_ev_per_atom": -3.571, "bulk_modulus_gpa": 136.783, "shear_modulus_gpa": 52.071, "failures": [], "structure_from_the_learned_potential": {"cubic_cell_side_angstrom": 10.706, "positions_angstrom": {"O": [[3.812, 6.364, 1.482], [3.294, 8.017, 3.165], [0.675, 10.202, 5.598], [8.927, 6.894, 2.83], [3.596, 0.278, 7.265], [2.773, 2.448, 0.741], [5.764, 6.078, 7.372], [8.744, 8.967, 1.222], [2.586, 2.678, 5.087], [5.768, 7.893, 5.474], [1.241, 1.638, 6.786], [4.395, 5.215, 9.484], [5.838, 10.164, 4.117], [0.072, 8.673, 3.535], [6.75, 1.066, 1.953], [1.044, 8.945, 1.168], [10.361, 1.029, 0.907], [10.687, 3.893, 9.809], [5.374, 2.817, 0.576], [1.749, 0.351, 9.489], [9.438, 3.216, 6.703], [2.512, 3.014, 8.936], [6.422, 3.499, 3.696], [10.621, 1.901, 4.606], [4.256, 5.695, 4.598], [0.913, 6.625, 8.603], [5.121, 1.699, 5.498], [1.744, 9.043, 7.842], [7.699, 1.582, 8.182], [6.877, 3.632, 6.455], [3.343, 4.24, 2.78], [8.499, 8.55, 4.88], [7.911, 5.848, 4.904], [9.156, 0.371, 2.991], [9.772, 6.871, 0.139], [1.364, 4.359, 7.035], [6.88, 3.845, 9.208], [10.272, 4.645, 4.743], [3.916, 8.232, 10.2], [7.696, 1.505, 5.023], [8.091, 2.258, 0.076], [9.186, 10.648, 6.78], [2.048, 5.054, 0.14], [6.168, 5.122, 1.353], [1.483, 6.619, 4.979], [10.267, 1.579, 8.894], [3.114, 6.447, 7.504], [3.074, 10.488, 4.559], [3.285, 8.169, 5.857], [4.796, 8.764, 7.885], [10.354, 7.412, 6.564], [7.269, 10.542, 10.052], [0.459, 3.276, 1.703], [3.636, 9.967, 1.631], [6.286, 7.614, 0.146], [6.345, 7.58, 2.689], [5.22, 2.306, 8.058], [9.791, 9.293, 8.842], [6.422, 10.471, 6.849], [8.663, 4.77, 1.03], [4.196, 4.066, 6.602], [8.822, 3.023, 2.993], [7.523, 7.915, 8.477], [0.719, 6.302, 2.388], [1.363, 0.786, 3.001], [4.522, 1.844, 3.126], [4.645, 0.469, 10.082], [8.908, 5.334, 8.427]], "Ti": [[10.401, 1.922, 2.699], [1.618, 7.481, 6.873], [6.188, 1.13, 3.775], [7.154, 7.452, 4.359], [10.281, 8.085, 1.678], [6.666, 1.593, 6.594], [5.77, 4.249, 7.793], [1.724, 0.979, 4.894], [0.394, 3.377, 5.97], [4.408, 6.695, 6.108]], "Zr": [[0.043, 5.046, 0.843], [4.648, 8.134, 1.469], [2.617, 6.12, 3.257], [10.165, 6.743, 4.577], [4.017, 4.474, 0.736], [8.944, 3.326, 8.769], [0.965, 2.093, 10.354], [9.615, 7.11, 8.593], [2.252, 5.079, 8.802], [5.455, 7.294, 9.031], [8.48, 0.248, 1.013], [8.285, 3.775, 4.88], [7.662, 6.6, 1.247], [4.415, 3.554, 4.439], [0.334, 10.667, 7.816], [1.963, 9.516, 2.89], [7.911, 9.88, 8.253], [6.296, 1.723, 9.721], [4.112, 1.2, 1.284], [3.364, 9.861, 9.045], [9.524, 10.301, 4.824], [4.63, 9.79, 5.846], [3.232, 2.323, 7.211], [7.235, 3.407, 1.636]]}}, "structure_relaxed_by_dft": {"cubic_cell_side_angstrom": 10.702, "positions_angstrom": {"O": [[3.792, 6.353, 1.49], [3.283, 8.012, 3.17], [0.674, 10.204, 5.59], [8.919, 6.9, 2.835], [3.592, 0.268, 7.264], [2.766, 2.458, 0.749], [5.762, 6.066, 7.355], [8.738, 8.957, 1.221], [2.599, 2.671, 5.098], [5.772, 7.9, 5.466], [1.239, 1.642, 6.783], [4.4, 5.216, 9.48], [5.817, 10.147, 4.089], [0.08, 8.668, 3.535], [6.765, 1.061, 1.957], [1.033, 8.972, 1.171], [10.365, 1.055, 0.901], [10.671, 3.879, 9.812], [5.369, 2.803, 0.593], [1.753, 0.359, 9.48], [9.438, 3.2, 6.693], [2.516, 3.024, 8.937], [6.427, 3.5, 3.708], [10.619, 1.892, 4.606], [4.234, 5.697, 4.617], [0.903, 6.611, 8.585], [5.128, 1.671, 5.496], [1.731, 9.036, 7.846], [7.694, 1.55, 8.186], [6.881, 3.614, 6.454], [3.351, 4.235, 2.791], [8.488, 8.564, 4.858], [7.916, 5.848, 4.908], [9.18, 0.372, 2.973], [9.762, 6.873, 0.129], [1.377, 4.365, 7.022], [6.871, 3.823, 9.201], [10.272, 4.639, 4.737], [3.909, 8.22, 10.201], [7.707, 1.472, 5.018], [8.087, 2.256, 0.074], [9.183, 10.629, 6.788], [2.047, 5.053, 0.126], [6.159, 5.117, 1.354], [1.477, 6.618, 4.986], [10.256, 1.571, 8.887], [3.125, 6.464, 7.495], [3.072, 10.5, 4.546], [3.273, 8.195, 5.851], [4.8, 8.764, 7.881], [10.339, 7.427, 6.558], [7.247, 10.53, 10.062], [0.466, 3.298, 1.716], [3.632, 9.958, 1.64], [6.276, 7.601, 0.144], [6.337, 7.564, 2.687], [5.231, 2.281, 8.047], [9.777, 9.292, 8.862], [6.428, 10.453, 6.834], [8.662, 4.777, 1.032], [4.2, 4.039, 6.61], [8.825, 3.02, 2.991], [7.516, 7.902, 8.47], [0.711, 6.313, 2.381], [1.38, 0.803, 2.987], [4.534, 1.844, 3.13], [4.621, 0.472, 10.083], [8.914, 5.316, 8.411]], "Ti": [[10.412, 1.935, 2.687], [1.607, 7.486, 6.86], [6.194, 1.116, 3.766], [7.16, 7.447, 4.351], [10.284, 8.089, 1.676], [6.669, 1.579, 6.596], [5.768, 4.245, 7.784], [1.719, 0.99, 4.897], [0.394, 3.386, 5.964], [4.411, 6.728, 6.1]], "Zr": [[0.041, 5.056, 0.827], [4.64, 8.123, 1.475], [2.609, 6.113, 3.257], [10.155, 6.752, 4.568], [4.017, 4.471, 0.734], [8.933, 3.306, 8.767], [0.975, 2.099, 10.341], [9.599, 7.106, 8.595], [2.266, 5.09, 8.782], [5.452, 7.285, 9.023], [8.488, 0.25, 1.004], [8.285, 3.771, 4.874], [7.661, 6.607, 1.25], [4.421, 3.554, 4.441], [0.33, 10.661, 7.814], [1.963, 9.523, 2.909], [7.903, 9.876, 8.262], [6.276, 1.713, 9.728], [4.09, 1.196, 1.298], [3.358, 9.845, 9.053], [9.507, 10.323, 4.823], [4.629, 9.802, 5.839], [3.23, 2.308, 7.222], [7.237, 3.413, 1.636]]}}, "run_times": ["melt and quench on the learned potential PET-MAD-S 1.6 (with VASP's single points, to correct its pressure), 6 runs (99 to 102 atoms): 5,147 to 8,350 s each on 4 vCPUs (AMD EPYC, Intel Xeon).", "r²SCAN+rVV10 relaxation in VASP, 6 runs (99 to 102 atoms): 471 to 977 s each on 16 vCPUs (AMD EPYC, Intel Xeon).", "r²SCAN response to a field in VASP, 4 runs (99 to 102 atoms): 1,014 to 2,519 s each on 16 vCPUs (AMD EPYC, Intel Xeon).", "r²SCAN+rVV10 force constants in VASP, 4 runs (99 to 102 atoms): 714 to 837 s each on 16 vCPUs (AMD EPYC).", "r²SCAN+rVV10 elastic constants in VASP, 6 runs (99 to 102 atoms): 895 to 1,603 s each on 16 vCPUs (AMD EPYC, Intel Xeon).", "HSE06 levels in VASP, 4 runs (99 to 102 atoms): 207 to 329 s each on 16 vCPUs (AMD EPYC, Intel Xeon).", "r²SCAN optical spectrum in VASP, 4 runs (99 to 102 atoms): 570 to 975 s each on 16 vCPUs (AMD EPYC, Intel Xeon)."]}